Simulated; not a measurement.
{"formula": "ZrTeS", "space_group": "Pm", "property": "optical response and colour of a metal", "method": {"name": "r²SCAN+rVV10", "program": "dft", "known_error": "In our tests on 21 metals, its reflectance near 633 nm missed the measured one by 4 percentage points in the median, but by 19 to 28 in copper, TiN and AuAl₂, and in an earlier test by 38 in VN."}, "notes": ["The spectrum is that of independent particles, without local fields or spin–orbit coupling. The free electrons' damping isn't calculated, but taken as 0.1 eV. The transitions between bands are smeared by 0.1 eV, and their lifetimes, which would smooth peaks and dips, are left out.", "A reflectance is a flat surface's at normal incidence, and the colour is that of its mirror reflection in daylight. They and ε are means over polarisations. The film is free-standing and has that mean ε, and the sunlight is AM1.5G. The sphere is far smaller than the wavelength, and a value for a range is a mean over photon energy.", "Local fields would change ε most for light polarised perpendicular to its layers.", "The lowest plasmon is taken as the first energy at which ε₁ rises through zero with an ε₂ under 2, or under 5 if that zero is sharp. The strongest peak of energy loss can lie far higher. Over 8 eV ε₁ often grazes zero, so the plasmon can be many eV wide, and another zero could have counted. Its energy hasn't been tested against measurement."], "caution": "The crystal's structure or ground state is in some doubt; see the notes after the results.", "values": {"unscreened_plasma_energy_of_free_electrons_eV": 2.93, "least_unscreened_plasma_energy_over_polarisations_eV": 0.69, "polarisation_of_plasmon_and_onset": "in the direction in which the crystal conducts best", "lowest_plasmon_eV": 18.69, "interband_onset_eV": null, "reflectance_percent": {"450 nm": 34, "550 nm": 38, "633 nm": 36, "650 nm": 37}, "permittivity_at_633_nm": {"ε1": 7.9, "ε2": 9.6}, "interband_ε2": {"0.5 eV": 18, "0.75 eV": 7.8, "1 eV": 7.3, "1.25 eV": 8.1, "1.5 eV": 7.0, "2 eV": 9.5, "3 eV": 7.8, "5 eV": 8.4}, "colour_CIELAB": {"L*": 67, "a*": -2, "b*": 3, "C*": 4}, "sunlight_absorbed_by_an_opaque_piece_percent": 61, "daylight_through_a_10_nm_film_percent": 40, "width_of_hyperbolic_range_eV": 0.76, "absorption_of_a_small_sphere_in_water_um2_per_um3": {"400 to 700 nm": 13, "700 to 1350 nm": 6.6}, "mean_interband_ε2_from_800_to_2500_nm": 8.6}, "structure": {"cell": {"a": 6.621, "b": 3.428, "c": 6.828, "beta": 103.5}, "sites": [["Zr", "1a", 0, 0, 0], ["Zr", "1a", 0.4769, 0, 0.9999], ["Te", "1a", 0.6532, 0, 0.6384], ["Te", "1b", 0.1673, 0.5, 0.7103], ["S", "1b", 0.2842, 0.5, 0.1926], ["S", "1b", 0.7717, 0.5, 0.1372]], "relaxed_in": "r²SCAN+rVV10", "starting_structure": "a calculated one from the Alexandria database"}, "ground_state": {"method": "r²SCAN+rVV10", "program": "dft", "energy_above_hull_meV_per_atom": 134, "magnetic_order": "none"}, "notes_on_the_results": {"notes": ["The free electrons' plasma energy is 2.93 eV (4.3 along b, 2.6 along a and 0.7 perpendicular to the ab plane). The plasmon is given for light polarised in the direction in which the crystal conducts best. That polarisation's ε₁ first rises through zero at 1.38 eV, but with an ε₂ of 5.9 that is too damped to count as a plasmon. The lowest zero that is sharp, or has little loss, is the plasmon at 18.69 eV.", "Up to 8 eV, the mean ε₂ of the transitions between bands has local peaks of 20 at 0.4 eV, 10 at 2.2 eV and 10 at 4.0 eV. For light polarised in the direction in which the crystal conducts best, the ε₂ of the transitions between bands is already over 1 at 0.3 eV, the lowest energy that is looked at, so no onset is given. A clear window, in which it stays under 1 just above the plasmon, is looked for only where the plasmon lies under 5 eV.", "At 633 nm, depending on the polarisation, the reflectance runs from 31 to 40%, a contrast of 9 points.", "Between 0.5 and 5 eV, a small sphere of it in water absorbs with its most prominent peak at 1.32 eV, where its cross-section for each volume is 9.1 μm² per μm³ and ε is −1.3 + 6.3i for the polarisation that absorbs most. By 5 eV that cross-section has risen further, to 47. The sphere's plasmon needs ε₁ near −3.5 and a small ε₂.", "From 0.3 eV, the lowest energy that is looked at, to 1.06 eV the crystal is hyperbolic: ε₁ is negative for one polarisation and positive for another, and in both larger in size than ε₂. The loss matters least at 0.72 eV, where ε is −34 + 16i along b and 10 + 1.6i nearly perpendicular to the ab plane. Its upper end is set by the negative ε₁, and just beyond it ε is −8.3 + 8.5i along b.", "The remaining notes are on the crystal's structure and ground state.", "The crystal's relaxation began in space group P1 with 6 atoms in the primitive cell, and ended within 0.03 Å of the higher symmetry of space group Pm.", "Another structure of this formula, one built by analogy with a form of TiTeS, in space group P3m1, lies 127 meV per atom below the crystal."]}, "run_times": {"this_property": ["r²SCAN+rVV10 single point with independent-particle optics (6 atoms, 384 k-points, 96-point k-mesh for the optics, 88 bands, k·p interpolation between the k-points): 2.4 min on 4 vCPUs (Intel Xeon)."]}}